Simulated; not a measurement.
{"what": "Modifying a surface, as before an etch: OH replaced by F, on hydroxylated bixbyite In₂O₃(111), with 3.4 bridging OH per nm²", "coverage": "2 exchanges in the cell, which is 1.1 per nm², or 2 for each (1×1) cell of the unreconstructed face", "series": "The coverage changes, through 1, 2, 4 and 6 in the cell.", "method": "Plane-wave PAW DFT in our DFT code, with a smooth cutoff centred on 570 eV, a Γ-centred 2×2 mesh, a dipole correction, and Gaussian smearing of 0.02 eV, extrapolated to zero. Slabs and gases were relaxed in r²SCAN+rVV10. RPBE, rev-vdW-DF2 and HSE06 are single points on the r²SCAN+rVV10 structures and lattice, and of those only rev-vdW-DF2 has dispersion. The cell keeps the untreated lattice, so a modified layer can be strained. Energies have no zero-point, thermal or spin–orbit terms, and none is a barrier. Each slab's energy had a search for lower electronic states, spin-polarised ones included (a lighter one in HSE06). Each gas is the lowest of a few shapes, in each functional's own lowest spin, which needn't be the measured ground state.", "starting_surface": "In₄₈H₁₂O₇₈, over 177.7 Å². The slab was cut from the bulk crystal, with 3 trilayers, of which the lowest is held. Water was split on it, at places that were sought with the learned potential PET-MAD and ranked in r²SCAN+rVV10. Its back has the same ending, which is held too.", "search": "Basin hopping with short anneals, on the learned potentials PET-MAD-XS and PET-MAD-S (1.6), which have no spin, tried 5,471 structures, with the added atoms on the surface, in its bonds and beneath it. The lowest structures with other added elements were also tried here, first on a learned potential. The surface's own atoms could move, but none was added or lost beyond the exchange, which fixes only the net composition. A structure didn't count if a molecule had come off (but for a hydride that hydrogen bonds hold), if two like added atoms had bonded, if one lay among the held atoms, or if it stood over 6 Å above the starting top. DFT calculated 16 of them and relaxed 16, with PET-MAD-S choosing the optimiser's steps. The lowest in this cell needn't be the real surface's form, nor one that it can reach.", "known_errors": "This surface's values haven't been checked against measurements. On elemental metals, r²SCAN+rVV10 overbound 14 measured adatoms by a mean 12% of their bonds (0.41 eV), and RPBE erred by 5%. Against nine measured enthalpies of reactions among main-group gases, the bare electronic energies were off by a mean 2% (0.16 eV) in r²SCAN+rVV10, 8% in RPBE, 5% in rev-vdW-DF2 and 2% in HSE06. Against four of tungsten's fluorides, which also lack spin–orbit coupling, r²SCAN+rVV10 overbound by a mean 7% (0.9 eV). Removal energies haven't been checked against measurements, and aren't etch rates. They can jump by several eV between coverages, with how well the hole heals. Of about 1,600 whose remaining atoms another calculation also reached, a fifth were over 10% lower with the rest in its lowest known form. RPBE's removal energies can be far below the others'. In one test each on Si, TiN and HfO₂, relaxing the slabs in RPBE at its own volume raised them by 1, 5 and 19% (up to 0.65 eV), which closed under a fifth of that difference. A second search, twice as hard and from another seed, ended over 0.05 eV a cell above or below the first in 3 of 78 plain overlayers, and in 33 of 76 rebuilt layers. Those 33 differed by a median 3% of the mean reaction energy (0.04 eV), and four by over 10%. On the same structures and one k-point, VASP differed from our DFT code by a mean 0.7% in both 173 reaction energies (0.01 eV) and 100 removal energies (0.03 eV).", "lowest_structure_in_r²SCAN+rVV10": "The added atoms lie on the surface, and break none of its back bonds.", "reaction_energies_eV (negative is downhill)": [{"reaction": "OH(surface) + HF(g) → F(surface) + H₂O(g)", "mean_from_the_starting_surface": {"r²SCAN+rVV10": -0.41, "RPBE": -0.48, "rev-vdW-DF2": -0.37, "HSE06": -0.43}, "methods_on_its_sign": "they agree", "mean_from_1_to_2_in_the_cell": {"r²SCAN+rVV10": -0.4, "RPBE": -0.47, "rev-vdW-DF2": -0.36, "HSE06": -0.43}}, {"reaction": "OH(surface) + 1/2 F₂(g) → F(surface) + 1/2 O₂(g) + 1/2 H₂(g)", "mean_from_the_starting_surface": {"r²SCAN+rVV10": -0.73, "RPBE": -0.82, "rev-vdW-DF2": -0.66, "HSE06": -0.72}, "methods_on_its_sign": "they agree"}], "the_modified_layer": {"about": "All in r²SCAN+rVV10, as means over each group. For the surface's own atoms, two numbers are the values before and after the modification. Bonds are judged by distance. A back bond joins two of the starting surface's atoms, other than H and terminal groups, and counts as broken once it's 25% longer or another atom has gone into it. ICOHP (more negative for a stronger covalent bond, and not a bond energy) and the bond order ICOBI come from our DFT code's own, still provisional projection, and compare only between bonds of the same elements. Bader's charges are left out where their basins are in doubt. Löwdin's depend on the projection, and show only trends.", "added_atoms": [{"atoms": "2 F, bonded to 2 In", "height_over_those_Å": 1.28, "Bader_charge_e": -0.79, "Löwdin_charge_e": -0.54, "F–In": {"length_Å": 2.252, "range_Å": [2.21, 2.3], "ICOHP_eV": -2.85, "ICOBI": 0.3}}], "lowest_and_highest_added_atom_over_the_starting_top_Å": [-0.98, -0.98], "mean_distance_to_the_nearest_like_added_atom_Å": {"F": 7.17}, "the_surface's_atoms": [{"atoms": "4 In, bonded to 1 F of the added atoms", "rise_Å": -0.02, "Bader_charge_e": [1.97, 1.99], "change_of_Löwdin_charge_e": 0.04, "back_bonds_an_atom": {"before": 6.0, "kept": 5.0, "lost_in_the_exchange": 1.0}, "kept_back_bonds": {"to": "O", "length_Å": [2.204, 2.196], "ICOHP_eV": [-3.42, -3.47], "ICOBI": [0.414, 0.422]}}], "broken_back_bonds_in_the_cell": 0}, "levels_eV": {"about": "The edges are the highest filled and lowest empty levels on the mesh, from the vacuum over the top face. The whole slab's are often states of its untreated back, so the upper half's take only levels with a third or more of their weight above about the starting slab's middle, and can jump by 1 eV or more as a level crosses that share. They are a thin slab's, which may be surface states, and aren't the bulk's ionisation energy or electron affinity.", "edges": {"r²SCAN+rVV10": {"before": {"whole_slab": [-5.77, -4.0], "upper_half": [-5.77, -4.0]}, "after": {"whole_slab": [-6.27, -4.5], "upper_half": [-6.27, -4.5]}}, "HSE06": {"before": {"whole_slab": [-6.43, -3.7], "upper_half": [-6.43, -3.7]}, "after": {"whole_slab": [-6.94, -4.21], "upper_half": [-6.94, -4.21]}}}, "rise_of_the_vacuum_level_over_the_held_atoms'_potential": {"r²SCAN+rVV10": 0.51, "RPBE": 0.49, "rev-vdW-DF2": 0.5, "HSE06": 0.52}}, "other_structures": {"others_that_r²SCAN+rVV10_relaxed_to_within_0.01_to_0.2_eV_a_cell": 5, "some_with_other_sites_or_bonds (which needn't be the next lowest)": [{"r²SCAN+rVV10_energy_above_this_one_eV_a_cell": 0.16, "added_atoms": "1 F bonded to 2 In; 1 F bonded to 3 In, with at least one of those over 0.6 Å above it. Broken bonds of the surface's own: 0."}]}, "structure": {"about": "Relaxed in r²SCAN+rVV10, in Cartesian Å, and without its 89 deepest atoms.", "cell": [[14.324, 0.0, 0.0], [-7.162, 12.405, 0.0], [0.0, 0.0, 30.0]], "added": ["F 2.18 4.75 11.66", "F -4.14 8.13 11.66"], "others": ["H 1.87 12.03 12.64", "H -0.06 1.97 12.36", "H 5.53 11.33 12.35", "H -5.42 11.48 12.35", "O 1.93 11.89 11.69", "O 5.47 11.46 11.40", "O 0.05 1.95 11.40", "O -5.50 11.39 11.40", "O 10.89 2.27 11.04", "O 3.67 1.84 11.02", "O 6.92 8.31 11.02", "O 7.05 2.12 10.89", "O 5.46 5.24 10.88", "O 8.96 5.05 10.88", "O -1.78 11.62 10.77", "O 3.79 8.14 10.76", "O -2.01 5.05 10.76", "In 10.84 0.17 10.47", "In 7.28 6.29 10.46", "In 5.24 3.17 10.46", "In 8.96 2.95 10.45", "In 1.89 2.93 10.44", "In 8.75 9.30 10.44", "In 7.33 0.01 10.33", "In 3.50 6.06 10.32", "In 10.65 6.34 10.32", "In 7.16 12.40 10.22", "In -1.69 3.05 10.11", "In -3.67 12.34 10.11", "In 5.36 9.42 10.11", "In 2.11 9.09 9.96", "In -0.35 6.03 9.96", "In -1.77 9.69 9.96", "O 1.49 6.97 9.83", "O -1.88 7.62 9.83", "O 0.37 10.20 9.81", "O 0.27 3.95 9.49", "O 3.61 10.66 9.49", "O -3.88 10.20 9.49", "O 3.33 4.08 9.47", "O 9.03 7.48 9.47", "O 9.13 0.84 9.46", "O 12.65 0.94 9.32", "O 1.65 0.97 9.31", "O 7.18 10.49 9.30"]}, "run_times": ["r²SCAN+rVV10 relaxation of the starting surface in our DFT code, with other functionals' single points (138 atoms): 1,488 s on 16 vCPUs (Intel Xeon).", "r²SCAN+rVV10 relaxations of a gas in our DFT code, with other functionals' single points, 5 runs (2 to 3 atoms): 29 to 1,851 s each on 8 vCPUs (AMD EPYC).", "relaxations with the treatment undone, on the learned potential PET-MAD-S (1.6): 167 s on 16 vCPUs (Intel Xeon).", "HSE06 single points in our DFT code, from r²SCAN+rVV10's states, 2 runs (136 to 138 atoms): 56 s each on one H200.", "basin hopping on the learned potentials PET-MAD-XS and PET-MAD-S (1.6), 2 runs (136 atoms): 1,162 to 1,322 s each on 16 vCPUs (AMD EPYC).", "r²SCAN+rVV10 relaxations of a coverage's candidates in our DFT code, with other functionals' single points (136 atoms): 3,176 s on 16 vCPUs (AMD EPYC).", "relaxations with a learned potential, and not DFT (136 atoms): 4 s on one shared H100.", "a look for atoms to remove, on the learned potential PET-MAD-S (1.6): 1 s on 16 vCPUs (AMD EPYC)."]}